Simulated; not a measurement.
{"formula": "Ag2HgI4", "space_group": "P-42m", "property": "piezoelectric response", "method": {"name": "r²SCAN+rVV10, from the Berry phases and stresses of strained cells, the Born charges and the vibrations at Γ, at 0 K, with the response to a field in r²SCAN", "program": "dft", "known_error": "In our tests of r²SCAN on three crystals like wurtzite, d₃₃ was 2 to 20% from the measured one, and a soft crystal's coefficients, or those whose electrons' and atoms' parts largely cancel, can be much further off."}, "notes": ["The coefficients are the independent ones of one domain, in Voigt's notation, with x along a and y in the plane of a and b. e is for a held strain, and d for a free crystal. Both change sign in the inverted crystal.", "The values leave out spin–orbit coupling.", "The remaining notes are on the crystal's structure and ground state.", "r²SCAN+rVV10 puts Cu's and Ag's filled d levels too high, so such a compound's gap is typically 1 to 2 eV too narrow, and can close.", "With spin–orbit coupling a gap in r²SCAN+rVV10 is usually too narrow, so it needn't be nearer the real one than the gap without."], "caution": "Some of these results are doubtful; see the notes after them.", "structure": {"cell": {"a": 6.369, "c": 6.322}, "sites": [["Ag", "2e", 0.5, 0, 0], ["Hg", "1b", 0.5, 0.5, 0.5], ["I", "4n", 0.2319, 0.2319, 0.2668]], "relaxed_in": "r²SCAN+rVV10", "starting_structure": "a calculated one from the Materials Project"}, "values": {"largest_longitudinal_e_C_per_m2": 0.39, "largest_longitudinal_d_pC_per_N": 25.8, "largest_shear_d_pC_per_N": 51.3, "size_of_hydrostatic_d_pC_per_N": 0.0, "largest_longitudinal_g_mV_m_per_N": 274, "largest_thickness_coupling_k2_percent": 5.9, "largest_shear_thickness_coupling_k2_percent": 16.0, "largest_clamped_film_e31f_C_per_m2": 0.39, "largest_harvesting_figure_GPa": 1.8, "e_C_per_m2": {"e14": -0.34, "e36": -0.33}, "d_pC_per_N": {"d14": -41.4, "d36": -51.3}, "elastic_constants_GPa": {"C11": 22.9, "C12": 16.2, "C13": 18.7, "C33": 24.4, "C44": 8.1, "C66": 6.4}}, "ground_state": {"method": "r²SCAN+rVV10", "program": "dft", "energy_above_hull_meV_per_atom": 9, "magnetic_order": "none"}, "notes_on_the_results": {"notes": ["The longitudinal e is largest in size along (x, y, z) = (0.58, 0.58, 0.58), at −0.39 C/m². Of that, +0.38 comes from the electrons with the atoms held, and −0.77 from the atoms' shifts.", "A plate's most nearly longitudinal thickness vibration has a coupling k² of up to 5.9%, with the plate's normal along (x, y, z) = (0.59, 0.59, 0.54). Along it, the static permittivity with the cell held is 8.9, and the stiffness against stretching is 30 GPa. A shear thickness vibration's k² is up to 16.0%, with the normal along (x, y, z) = (0.73, 0.00, 0.68). Its motion is along (x, y, z) = (0.00, 1.00, 0.00), with an e of 0.33 C/m² in size and a stiffness at zero field of 7.2 GPa. The static permittivity along that normal is 9.0.", "In a film that its substrate holds in the plane, the transverse coefficient e₃₁,f, which is the charge on its faces for a stretch in the plane, is up to 0.39 C/m² in size, with the film's normal along (x, y, z) = (0.58, 0.58, 0.58). With that normal, e₃₁,f is +0.39 C/m² for a stretch along (x, y, z) = (−0.41, −0.41, 0.81), against +0.38 for one across that. Of the +0.39, −0.37 comes from the electrons with the atoms held, and +0.76 from the atoms' shifts. The harvesting figure e₃₁,f²/ε is up to 1.8 GPa, with the normal along (x, y, z) = (0.58, 0.58, 0.58), where the film's relative permittivity is 9.5.", "In size, the largest longitudinal d is 25.8 pC/N, along (x, y, z) = (0.58, 0.58, 0.58). The largest voltage coefficient g of a plate with electrodes on its faces, which is d over the free crystal's permittivity, both along its normal, is 274 mV m/N, along (x, y, z) = (0.58, 0.58, 0.57). The largest shear coefficient of any cut is 51.3 pC/N in size, with the field along c, and the shear in the plane normal to the field. The crystal isn't polar, so an equal pressure on all sides gives no polarisation.", "The lowest vibration at Γ, at 20 cm⁻¹, is too near zero to tell whether the crystal would distort."]}, "run_times": {"this_property": ["r²SCAN+rVV10 finite-difference Γ-point phonons with their ground state (7 atoms, 5×5×5 k-mesh): 42 s on 16 vCPUs (AMD EPYC).", "r²SCAN+rVV10 finite-difference Γ-point phonons with their ground state (7 atoms, 360 k-points): 11 min on 4 vCPUs (Intel Xeon Platinum 8259CL).", "r²SCAN DFPT permittivity and Born charges with their ground state (7 atoms, 5×5×5 k-mesh, further k-points of its own for the field's response): 89 s on 4 vCPUs (Intel Xeon 6975P-C).", "r²SCAN+rVV10 single point with Berry-phase polarisation, 4 runs (7 atoms, 6×6×6 k-mesh): 41 to 74 s each on 4 vCPUs (Intel Xeon), summing to 3.7 min.", "r²SCAN+rVV10 single point with Berry-phase polarisation (7 atoms, 6×6×6 k-mesh): 19 s on 16 vCPUs (Intel Xeon).", "Together these used 80 vCPU-minutes."]}}